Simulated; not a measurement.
{"material": "amorphous Si₈₀Al₂₀ oxynitride with 71% N", "nominal_atomic_percent": {"Al": 8.33, "N": 41.44, "O": 16.93, "Si": 33.3}, "how_its_cells_were_made": "The learned potential PET-MAD-S 1.6 cooled 6 melts of about 102 atoms (starting temperature 3700 to 4100 K) at 81 to 90 K/ps, with its pressure corrected to DFT's, to 45% of their starting temperature, and then to 300 K in a few ps. VASP, in r²SCAN+rVV10 without spin, then relaxed each glass's atoms and volume at 0 K. Springs kept the hot anions from pairing. So fast a quench leaves more disorder than a real glass has, and the composition may really crystallise or unmix.", "cell": "Number 1 of 6. One cell's values scatter about the glass's.", "atoms_in_the_cell": {"Al": 8, "N": 42, "O": 17, "Si": 34}, "structure": {"method": "A learned potential's quench, last relaxed in r²SCAN+rVV10 by our DFT code.", "cubic_cell_side_angstrom": 10.341, "positions_angstrom": {"Al": [[1.63, 0.21, 0.12], [1.22, 9.5, 5.35], [10.03, 7.33, 0.04], [4.42, 6.33, 8.87], [3.2, 3.18, 0.36], [6.34, 0.4, 1.88], [8.67, 8.06, 3.76], [3.41, 6.89, 1.7]], "N": [[7.87, 9.85, 4.03], [9.32, 2.65, 10.31], [3.22, 0.82, 7.2], [9.63, 4.31, 5.53], [0.4, 5.75, 3.77], [8.58, 0.14, 9.09], [1.04, 1.33, 9.03], [1.99, 0.04, 2.41], [5.67, 4.95, 8.79], [5.22, 5.68, 6.03], [0.16, 9.16, 0.78], [2.96, 9.53, 9.55], [0.27, 8.48, 3.95], [7.34, 9.41, 1.14], [7.09, 4.25, 6.11], [1.78, 4.0, 9.65], [3.06, 6.91, 4.99], [1.16, 2.49, 6.47], [4.83, 3.86, 1.03], [4.9, 0.54, 2.98], [1.66, 2.08, 1.04], [0.6, 6.77, 5.99], [8.7, 6.79, 2.25], [0.51, 5.92, 0.83], [8.41, 7.86, 9.88], [5.8, 0.98, 5.47], [1.17, 2.93, 3.68], [7.53, 1.81, 2.26], [5.53, 8.23, 9.38], [8.95, 2.17, 4.76], [9.34, 4.0, 2.5], [6.36, 5.44, 3.31], [2.96, 9.39, 4.68], [4.29, 8.62, 7.08], [8.13, 6.69, 5.02], [6.74, 2.43, 9.62], [8.82, 2.3, 7.4], [1.55, 8.99, 7.14], [7.12, 9.17, 6.83], [3.3, 1.73, 4.45], [7.44, 4.5, 0.87], [5.58, 0.46, 8.17]], "O": [[9.91, 0.95, 2.57], [3.97, 2.18, 9.51], [3.72, 5.5, 2.67], [9.53, 10.32, 6.51], [1.97, 7.6, 2.47], [5.19, 0.29, 0.4], [4.9, 2.97, 7.05], [0.85, 6.81, 8.91], [6.25, 6.76, 1.03], [2.85, 4.25, 5.5], [4.23, 8.41, 1.42], [5.55, 8.54, 4.76], [9.44, 8.13, 7.68], [3.14, 6.32, 10.27], [5.22, 3.31, 3.75], [3.22, 5.91, 7.63], [0.71, 0.71, 4.89]], "Si": [[5.38, 1.42, 9.52], [1.09, 1.58, 2.6], [5.73, 4.4, 7.14], [6.71, 5.63, 5.01], [2.98, 9.53, 7.8], [0.68, 2.69, 10.06], [9.66, 5.95, 5.25], [3.32, 0.2, 3.54], [1.61, 5.63, 9.92], [7.29, 5.86, 1.95], [0.99, 8.95, 2.41], [8.63, 9.53, 7.6], [6.61, 9.75, 5.22], [0.61, 7.63, 7.42], [1.41, 7.01, 4.34], [8.35, 3.12, 1.39], [1.93, 1.73, 7.71], [10.07, 1.44, 6.03], [9.99, 5.61, 2.25], [3.5, 5.64, 6.03], [4.02, 8.31, 5.35], [6.89, 8.0, 0.23], [9.99, 3.59, 4.03], [4.37, 9.19, 0.04], [4.86, 1.35, 6.88], [5.0, 4.5, 2.66], [4.97, 1.78, 4.14], [5.74, 9.13, 7.84], [8.51, 1.04, 3.46], [2.18, 2.83, 5.06], [8.76, 9.48, 0.16], [8.42, 3.29, 6.13], [8.37, 1.91, 9.01], [6.13, 4.02, 10.2]]}}, "density": {"method": "The volume that VASP's r²SCAN+rVV10 gave after the learned potential's quench.", "known_error": "It was 4% from the measured density (root mean square) in 45 oxide glasses and dense films.", "g_per_cm3": 3.05}, "thermal_conductivity": {"method": "Calculated by the harmonic theory of Allen and Feldman, in r²SCAN+rVV10 without spin, by our plane-wave PAW DFT code. That relaxed the cell's atoms again at its volume, to 0.003 eV/Å, and found its force constants by perturbation theory, at 500 eV and Γ. They were interpolated to 4×4×4 wavevectors, with the long-ranged forces of the Born charges. A mode's diffusivity sums its couplings to the others by the heat flux, and we gave that sum's delta function a Gaussian's standard deviation of 1.7 meV, which is four spacings of the lower half of the modes. The modes have Bose–Einstein statistics, and the structure is frozen at every temperature. Anharmonicity, the long free paths of sound waves, any electrons' heat and a film's interfaces are left out.", "known_error": "It usually reads low, and it failed its check on films. For about 55 bulk oxide glasses at room temperature, it gave a median 0.8 of the measured value, and 0.65 to 1.1 for eight in ten. About a quarter of those were measured as diffusivities, which we multiplied by our own heat capacities. For 19 oxide and nitride films the median was 0.8 too, but that range was 0.5 to 1.6, and it predicted the changes between one laboratory's films no better than assuming none. In–Zn and In–Ga–Zn oxides read 0.45 to 0.75, and no oxide of Hf or Zr could be checked. Other temperatures are nearly unchecked, and the cold values can be much lower still, as Si₃N₄'s was at 100 K.", "cautions": ["Some of these results are doubtful; see the notes after them."], "at_300_k_w_per_m_k": 1.32, "along_x_y_and_z_at_300_k_w_per_m_k": [1.36, 1.25, 1.36], "by_temperature_w_per_m_k": {"100 K": 0.481, "150 K": 0.781, "200 K": 1.01, "250 K": 1.19, "300 K": 1.32, "400 K": 1.5, "500 K": 1.61, "600 K": 1.68}, "notes_on_the_results": {"cautions": ["In this cell, halving or doubling the Gaussian changes the value at 100 K by 13%."]}}, "dielectric_response": {"method": "Perturbation theory in r²SCAN+rVV10 by our DFT code, on a shifted 2×2×2 mesh, with the ions' part from the harmonic modes at Γ. One soft mode can dominate that part in a cell.", "known_error": "These weren't themselves checked against measurements. In 356 oxide cells both constants were a median 2% above those of a method in VASP, whose static constant erred by about 25% against measured oxides. That one was 1.6 to 1.8 times too high for five of nine films with much La or Zr, and only 0.4 to 0.6 of the four highest measured constants, those of Nb₂O₅, SrTa₂O₆, LaLuO₃ and a bismuth borate.", "electronic_dielectric_constant": 3.76, "static_dielectric_constant": 9.62, "mean_born_charges_e": {"Al": 2.9, "N": -2.38, "O": -2.04, "Si": 3.27}}, "run_times": ["r²SCAN+rVV10 relaxation, perturbation theory with a field and Allen–Feldman sums in our DFT code (101 atoms): 377 s on 16 vCPUs (AMD EPYC)."]}